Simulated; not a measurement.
{"formula": "OsSe2", "space_group": "Pa-3", "property": "relaxed structure and ground state", "method": {"name": "r²SCANh", "program": "dft", "in_general": "The crystal is relaxed with density functional theory in a plane-wave PAW code, using r²SCANh, a hybrid of r²SCAN with a tenth of exact exchange, with spin. DFT starts from a learned potential's guess (PET-MAD or PET-OMat) where that lies near the starting structure, and from the starting structure too where the guess goes far. A few collinear magnetic orders are tried wherever a moment survives, and the relaxation keeps the starting symmetry unless such an order lowers it. All this is at 0 K, for perfectly ordered crystals, without zero-point energy, spin–orbit coupling, a Hubbard U or long-range dispersion forces. Here r²SCAN relaxes each crystal first and searches its magnetic orders. r²SCANh then relaxes it again on a coarser k-mesh, and its energy is corrected to the usual mesh by the change that r²SCAN shows between the two. That leaves an error of about 2 meV per atom in an insulator, and up to 20 in a metal. Where both functionals give a crystal no moments and a gap of over 0.15 eV, and r²SCAN shows that the coarser mesh displaces its structure, that is corrected in the same way."}, "values": {"volume_Å3_per_atom": 17.59, "density_g_per_cm3": 10.95, "formation_energy_eV_per_atom": -0.328, "band_gap_eV": 0.6, "least_direct_gap_eV": 0.81, "magnetic_order": "none"}, "structure": {"cell": {"a": 5.954}, "sites": [["Os", "4a", 0, 0, 0], ["Se", "8c", 0.3798, 0.3798, 0.3798]], "relaxed_in": "r²SCANh", "starting_structure": "a measured one from the Crystallography Open Database", "before_relaxation": {"space_group": "Pa-3", "cell": {"a": 5.946}, "sites": [["Os", "4a", 0, 0, 0], ["Se", "8c", 0.382, 0.382, 0.382]]}}, "measured": ["Measured at an unlisted temperature: a = 5.946 Å (Stassen and Heyding, Canadian Journal of Chemistry, 1968; COD 9012407). The relaxed volume is 0.4% larger. In the measured cell, the relaxed fractional coordinates put every atom within 0.03 Å of its measured place."], "notes_on_the_results": {"notes": ["Relaxed OsSe₂: space group Pa-3, 12 atoms in the primitive cell, 17.59 Å³ per atom, 10.95 g/cm³", "Neighbours: Os has 6 Se at 2.48 Å [OsSe₆ octahedron, angles 85 to 95°]. Se has 3 Os at 2.48 Å and 1 Se at 2.48 Å.", "Formation energy: −0.328 eV per atom, from hcp Os (space group P6_3/mmc) and trigonal Se (space group P3_121).", "Magnetism: no moments. No lower state with moments came from a search in r²SCAN, or from a start with high spins in r²SCANh.", "r²SCAN had relaxed the crystal to 17.78 Å³ per atom.", "Band gap (r²SCANh): 0.60 eV, indirect, from a point near k = (0.4, 0, 0) to Γ. The least direct gap is 0.81 eV, at Γ. On this structure r²SCAN's gap is 0.09 eV, and its least direct gap is 0.38 eV. Here k is in the reciprocal axes of the conventional cell."]}, "run_times": {"this_calculation": ["r²SCAN single point, 7 runs (12 atoms): from 5 s (54 k-points) to 25 s (250 k-points, spin-polarised, light settings) on 4 vCPUs, summing to 83 s.", "r²SCAN relaxation (12 atoms, 250 k-points, 5 steps): 14 s on 4 vCPUs (AMD EPYC 9R14).", "r²SCAN+U single point, 2 runs (12 atoms): 7 s (54 k-points, spin-polarised) and 11 s (250 k-points) on 4 vCPUs (AMD EPYC).", "r²SCANh single point, 3 runs (12 atoms): from 28 s (54 k-points) to 48 s (54 k-points, spin-polarised) on 16 vCPUs, summing to 1.8 min.", "r²SCANh single point, 3 runs (12 atoms): from 54 s (5×5×5 k-mesh) to 86 s (54 k-points, spin-polarised) on 16 vCPUs, summing to 3.3 min.", "PBEsol+U single point (12 atoms, 3×3×3 k-mesh, spin-polarised): 6 s on 4 vCPUs (AMD EPYC).", "r²SCANh relaxation (12 atoms, 54 k-points, 5 steps): 39 s on 16 vCPUs (AMD EPYC).", "r²SCAN single point with band energies, 2 runs (12 atoms, 108 k-points): 7 s (bands at 15 k-points) and 10 s (bands at 65 k-points) on 4 vCPUs (AMD EPYC).", "r²SCANh single point with band energies (12 atoms, 5×5×5 k-mesh, bands at 3 k-points): 74 s on 16 vCPUs (Intel Xeon).", "Together these used 2.0 vCPU-hours."]}}